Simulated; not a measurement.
{"material": "amorphous Co₇₉Fe₁₁Y₁₀", "nominal_atomic_percent": {"Co": 79.0, "Fe": 11.0, "Y": 10.0}, "how_its_cells_were_made": "The learned potential PET-OMat-S 1.0 cooled 4 melts of about 100 atoms (starting temperature 1600 to 1800 K) at 13 to 14 K/ps, with its pressure corrected to DFT's, to 45% of their starting temperature, and then to 300 K in a few ps. VASP, in r²SCAN at one k-point, with collinear spin from a ferromagnetic start, then relaxed each glass's atoms and volume at 0 K. So fast a quench leaves more disorder than a real glass has, and the composition may really crystallise or unmix.", "cell": "Number 4 of 4. One cell's values scatter about the glass's.", "atoms_in_the_cell": {"Co": 80, "Fe": 11, "Y": 10}, "structure": {"method": "A learned potential's quench, relaxed in r²SCAN by VASP.", "cubic_cell_side_angstrom": 10.891, "positions_angstrom": {"Co": [[2.02, 9.77, 4.93], [8.6, 8.21, 0.53], [6.88, 7.73, 2.2], [3.55, 8.53, 7.37], [6.13, 5.34, 2.2], [6.1, 10.58, 5.05], [1.51, 5.67, 4.31], [5.73, 5.04, 4.86], [6.8, 6.22, 8.8], [3.93, 10.24, 0.44], [4.84, 7.36, 9.31], [2.06, 5.59, 1.74], [4.01, 4.07, 1.49], [10.23, 9.83, 0.81], [6.79, 6.67, 0.18], [5.41, 9.84, 2.65], [4.3, 10.5, 6.44], [6.35, 1.18, 3.12], [10.09, 0.39, 2.61], [2.68, 0.52, 8.67], [0.03, 3.58, 7.4], [10.65, 9.12, 6.46], [1.83, 0.99, 3.66], [7.47, 8.36, 9.34], [9.33, 9.78, 4.4], [10.86, 5.87, 8.67], [7.57, 1.87, 10.28], [4.37, 1.71, 7.41], [5.66, 4.77, 10.72], [2.32, 2.73, 7.57], [6.43, 2.19, 8.35], [9.14, 7.59, 7.92], [8.84, 6.13, 9.9], [9.62, 9.53, 9.15], [9.18, 8.16, 2.85], [3.45, 5.18, 10.38], [10.71, 2.39, 3.47], [7.49, 6.43, 4.12], [2.42, 7.7, 3.44], [10.81, 6.44, 6.37], [2.79, 8.91, 9.64], [2.72, 6.53, 8.23], [9.83, 0.98, 10.02], [8.9, 7.74, 5.52], [9.8, 6.11, 3.99], [1.89, 7.62, 6.02], [6.09, 0.51, 0.85], [1.7, 6.66, 10.44], [10.64, 7.81, 10.38], [2.41, 0.97, 6.06], [1.54, 3.81, 0.36], [6.17, 2.89, 1.33], [8.46, 0.99, 4.17], [9.58, 2.28, 5.78], [10.67, 5.4, 0.33], [8.04, 10.46, 10.66], [3.69, 6.36, 5.54], [0.87, 2.26, 9.49], [1.31, 2.81, 5.36], [4.15, 1.36, 2.06], [8.84, 2.31, 8.07], [8.32, 1.49, 1.57], [10.2, 2.78, 0.96], [1.61, 8.86, 0.86], [3.07, 9.99, 2.64], [1.84, 5.0, 6.61], [0.19, 8.01, 4.45], [1.72, 4.43, 9.03], [3.5, 3.67, 5.25], [5.27, 7.18, 3.78], [7.14, 8.83, 4.23], [5.01, 3.22, 3.44], [7.86, 10.11, 2.25], [7.33, 4.08, 9.26], [8.73, 6.1, 1.75], [6.21, 9.08, 0.42], [10.58, 4.33, 5.06], [0.72, 9.6, 2.91], [0.83, 10.26, 9.62], [1.7, 9.97, 7.24]], "Fe": [[8.12, 4.16, 0.54], [9.88, 3.76, 9.6], [3.77, 5.38, 3.41], [4.1, 0.84, 4.32], [4.17, 8.92, 4.69], [0.28, 1.08, 7.54], [0.84, 8.03, 8.3], [0.32, 7.17, 2.02], [0.06, 0.39, 5.14], [0.02, 4.55, 2.52], [2.34, 3.25, 3.04]], "Y": [[1.5, 0.92, 0.96], [5.48, 10.34, 8.96], [8.35, 10.63, 6.97], [4.14, 7.39, 1.2], [8.12, 3.74, 3.37], [4.7, 4.63, 7.74], [4.13, 2.34, 10.21], [6.15, 7.71, 6.6], [6.43, 2.32, 5.75], [8.4, 4.99, 6.77]]}}, "density": {"method": "The volume that VASP's r²SCAN gave after the learned potential's quench.", "known_error": "Against 31 measured amorphous metals it was 3% high on average, and its root-mean-square error in a change was 9%.", "g_per_cm3": 7.99}}